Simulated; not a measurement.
{"property": "adsorption energy", "adsorbate": "N2O", "adsorbate_name": "nitrous oxide", "adsorbate_formula": "N2O", "surface": "bare Rh(111)", "series": ["Adsorption of oxidants on bare Rh(111), changing the oxidant", "Adsorption of N2O on the close-packed faces of bare metals, changing the metal"], "definition": "The energy of the slab with one adsorbate, less those of the relaxed clean slab and the free adsorbate, so that a negative one means binding. It has no zero-point, thermal or spin–orbit term.", "method": "Plane-wave PAW DFT, with a dipole correction and Gaussian smearing of 0.2 eV, extrapolated to none. r²SCAN+rVV10 relaxed the slabs at a cutoff of 570 eV with a shifted 2×2 mesh, and their energies are single points with a Γ-centred 3×3 mesh. rev-vdW-DF2 and vdW-DF2 each relaxed the lowest structure and its references again, with no search of its own (so a looser form may be lower in it) and with the slab scaled to its own lattice, at 510 eV (570 for vdW-DF2). The free adsorbate is in a box, at Γ with 0.01 eV of smearing. The DFT code's cutoffs are the middle of a smooth edge, and its single points have its search for lower electronic states. The slab's runs have no spin, though r²SCAN+rVV10 would lower the clean one's free energy at this smearing by 0.10 eV by making it magnetic, which is probably an artefact.", "slab": "The slab was cut from the bulk crystal, with 4 atomic layers. The lowest 2 are held at the bulk's places. Its cell has 64 Rh, and one adsorbate on one side, which is 1.01 per nm².", "search": "The learned potential PET-MAD with D3 and another learned potential proposed poses from 208 starts and 24 further moves. DFT took a few steps in 12 trials, and went on to relax 6. The search was for the whole molecule, and didn't look for its reactions, whose products may lie much lower. Starts were put in contact, so a barrier may lie between the gas and a structure here.", "known_errors": "Against 16 measured energies of NH₃ and small organic molecules on Cu, Ag, Au and Pt, r²SCAN+rVV10 failed our check. It missed them by 0.22 eV on average (31% of their mean), always binding too strongly, and changes between like cases by 0.22 eV (42%). The other methods' errors in the energies were 11% in rev-vdW-DF2, 34% in vdW-DF2 and 55% in RPBE (4 cases). Against the RPA on its own structures, on Cu, Ru, Mo and TiN, r²SCAN+rVV10 bound molecules more strongly by 0.42 eV on average (44%, in 38 cases), and atoms and radicals by 0.45 eV (12%, in 17). rev-vdW-DF2 did so by 21% and 13%. In 70 random cases, two searches that were at least as thorough as this one differed by over 0.05 eV in five (by up to 1.2 eV, or about 50%), and in a sixth only one of them found a minimum with the molecule whole. So a lower structure is missed in a few per cent or more. In 25 cases, 1.3 to 2 times the area moved the energy by 0.02 eV on average (1%), and 0.19 at most. On ten metallic faces two more held layers moved CO's and O's energies by 0.06 eV on average (2%), and by 0.13 at most.", "adsorption_energy_eV": {"r²SCAN+rVV10": -0.72, "rev-vdW-DF2": -0.58, "vdW-DF2": -0.02}, "agreement": "The 3 functionals agree on the sign. They span 0.70 eV, or 97% of r²SCAN+rVV10's value.", "lower_product_from_another_start": {"about": "So in r²SCAN+rVV10 the whole adsorbate is at best metastable. The barrier to this wasn't calculated and may be high, and other products may lie lower.", "binding": "It is split into N2 (bonded to the surface's Rh) and O (bonded to the surface's Rh). Within the adsorbate 1 N–O bond opened.", "energy_from_the_same_zero_eV": {"r²SCAN+rVV10": -3.43, "rev-vdW-DF2": -3.11, "vdW-DF2": -3.12}}, "in_r²SCAN+rVV10": {"geometry": {"about": "A bond here is a distance within 0.4 Å of the sum of two covalent radii, or 0.3 Å with H.", "binding": "1 of its N is bonded to 1 Rh of the surface; 1 of its N is bonded to 2 Rh of the surface.", "bonds_to_the_surface": {"adsorbate N (which had bonds to 1 N and 1 O) to surface Rh": {"ang": [1.96], "bond_index_ICOBI": [0.53]}, "adsorbate N (which had bonds to 1 N) to surface Rh": {"ang": [2.03, 2.03], "bond_index_ICOBI": [0.52, 0.52]}}, "height_of_its_lowest_N_over_the_outermost_Rh_ang": 1.59, "its_most_changed_bonds_free_and_adsorbed_ang": {"N–N": [[1.126, 1.347]], "N–O": [[1.179, 1.205]]}, "angles_free_and_adsorbed_deg": {"at its bonded N": [[180.0], [123.7]]}, "largest_move_in_the_slab_but_for_H_ang": {"Rh": 0.12}, "shortest_distance_to_its_periodic_images_ang": 9.28}, "parts_of_the_energy_eV": {"straining_the_slab": 0.17, "straining_the_adsorbate": 3.42, "joining_the_two_in_those_shapes": -4.31}, "rVV10's_term_within_the_whole_eV": -0.26, "bader_charges_e": {"net_on_the_adsorbate's_atoms": -0.67, "at_its_closest_bonds_before_and_after": {"adsorbate N (which had bonds to 1 N and 1 O)": [0.17, 0.2], "adsorbate N (which had bonds to 1 N)": [0.19, -0.45], "surface Rh": [-0.06, 0.16]}}, "dipole_of_the_free_adsorbate_debye": 0.12, "work_function_clean_and_covered_eV": [5.23, 5.64], "d_band_centre_of_the_clean_site_from_the_fermi_level_eV": {"Rh": -1.91}, "vibrations": {"about": "Harmonic and unscaled. The slab is fixed. Modes against the surface are rough, and those under 100 cm⁻¹ aren't listed.", "free_per_cm": [2343, 1338, 617, 616], "adsorbed_per_cm": [1508, 860, 731, 507, 383, 292, 259, 153], "change_of_zero_point_energy_on_adsorption_eV": -0.01}, "other_relaxed_structures": [{"binding": "1 of its N is bonded to 3 Rh of the surface; its O is bonded to 1 Rh of the surface; 1 of its N is bonded to 1 Rh of the surface.", "closest_bonds": ["adsorbate N (which had bonds to 1 N) to surface Rh, 1.94 Å", "adsorbate N (which had bonds to 1 N) to surface Rh, 2.07 Å"], "energy_from_the_same_zero_eV": -0.7}, {"binding": "1 of its N is bonded to 1 Rh of the surface; its O is bonded to 1 Rh of the surface.", "closest_bonds": ["adsorbate N (which had bonds to 1 N) to surface Rh, 1.96 Å", "adsorbate O (which had bonds to 1 N) to surface Rh, 2.04 Å"], "energy_from_the_same_zero_eV": -0.62}, {"binding": "Its O is near enough to the surface's Rh for a long or partial bond.", "closest_bonds": ["adsorbate O (which had bonds to 1 N) to surface Rh, 2.75 Å"], "energy_from_the_same_zero_eV": -0.3}], "structure": {"about": "In Å, from the slab's nearest atom, with z along the outward normal.", "cell_ang": [[10.714, 0.0, 0.0], [-5.357, 9.279, 0.0], [0.0, 0.0, 23.0]], "adsorbate": ["N -0.01 2.20 1.50", "N -0.03 0.88 1.76", "O -0.07 0.42 2.87"], "nearest_atoms_of_the_slab": ["Rh 0.00 0.00 0.00", "Rh -1.35 2.42 -0.01", "Rh 1.34 2.41 -0.01", "Rh -0.01 4.76 -0.11", "Rh -2.72 0.05 -0.11", "Rh 2.71 0.05 -0.10", "Rh 0.00 3.15 -2.26", "Rh -1.35 -2.27 -0.11", "Rh 1.34 -2.27 -0.11", "Rh -2.69 4.72 -0.11"]}}, "as_the_other_functionals_relaxed_it": {"rev-vdW-DF2": {"lattice_longer_by_percent": 0.6, "bond_from_its_N_to_Rh_ang": 1.98}, "vdW-DF2": {"lattice_longer_by_percent": 4.3, "bond_from_its_N_to_Rh_ang": 2.04}}, "orbital_levels_from_the_vacuum_eV": {"about": "An empty level within 1.2 eV of the vacuum is left out.", "r²SCAN+rVV10": {"free_adsorbate": {"highest_filled": -8.64, "lowest_empty": -1.22}}}, "runs_below": "They are those on the slab with its adsorbate, and any that ran out of memory. The references' had like inputs, and are left out with their warnings. The first steps were stopped after six on purpose, which the DFT code can call a failure.", "run_times": ["relaxations with a learned potential, and not DFT (67 atoms): 13 s on one shared H100.", "search for poses with the learned potential PET-MAD-S 1.6.0 and D3 (67 atoms): 565 s on 16 vCPUs (AMD EPYC).", "r²SCAN+rVV10 first steps from several poses in the DFT code, 4 runs (67 atoms): 363 to 2,028 s each on 8 vCPUs (Intel Xeon).", "r²SCAN+rVV10 relaxation, 4 runs (67 atoms): 146 to 168 s each on 8 vCPUs (AMD EPYC, Intel Xeon).", "r²SCAN+rVV10 forces at displaced structures, for vibrations, in the DFT code (67 atoms): 2,535 s on 8 vCPUs (Intel Xeon).", "r²SCAN+rVV10 single point, 5 runs (67 atoms): 281 to 1,467 s each on 8 vCPUs (AMD EPYC, Intel Xeon).", "rev-vdW-DF2 relaxation, 2 runs (67 atoms): 99 to 183 s each on 8 vCPUs (AMD EPYC, Intel Xeon).", "rev-vdW-DF2 single point, 2 runs (67 atoms): 96 to 146 s each on 8 vCPUs (Intel Xeon).", "vdW-DF2 relaxation, 2 runs (67 atoms): 93 to 114 s each on 8 vCPUs (AMD EPYC).", "vdW-DF2 single point, 2 runs (67 atoms): 153 to 226 s each on 8 vCPUs (Intel Xeon)."]}